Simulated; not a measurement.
{"formula": "K2CdI2F2", "space_group": "I4/mmm", "property": "refractive index and optical absorption", "method": {"name": "r²SCAN+rVV10 by independent particles, moved to HSE06's gap, without excitons, local fields, phonons or spin–orbit coupling", "program": "dft", "known_error": "In our tests on 54 crystals with direct gaps over 1.2 eV, it missed the refractive index measured below the gap by 3% on average, while Abbe numbers were about a quarter too high, and absorption near the edge was often only half the measured."}, "notes": ["If p, d or f levels of I form a band edge, spin–orbit coupling mixes them, which can shrink the spread between polarisations.", "The onsets share the error of HSE06's gap. In our tests on 31 oxides and halides of Zn, Cd, Ga, In, Ge, Sn or Sb, HSE06's gap was nearly always narrower than the measured one, by 0.55 eV on average.", "The remaining notes are on the crystal's structure and ground state.", "The gap of a halide in r²SCAN+rVV10 is typically 25 to 35% too narrow, by our tests.", "With spin–orbit coupling a gap in r²SCAN+rVV10 is usually too narrow, so it needn't be nearer the real one than the gap without."], "caution": "Some of these results are doubtful; see the notes after them.", "values": {"refractive_index_at_long_wavelengths": 1.81, "electronic_permittivity": 3.28, "refractive_index_at_589_nm": 1.85, "refractive_index_at_589_nm_by_polarisation": {"across c": 1.79, "along c": 1.97}, "birefringence_at_long_wavelengths": 0.151, "birefringence_at_589_nm": 0.178, "abbe_number": 26, "onset_of_direct_absorption_at_1_per_μm_eV": 3.87, "onset_above_band_gap_eV": 0.13, "onset_of_direct_absorption_at_10_per_μm_eV": 4.79, "direct_absorption_at_589_nm_per_μm": 0, "efficiency_of_an_ideal_solar_cell_0.5_μm_thick_by_direct_absorption_percent": 0.2}, "structure": {"cell": {"a": 4.634, "c": 17.009}, "sites": [["K", "4e", 0, 0, 0.3963], ["Cd", "2a", 0, 0, 0], ["I", "4e", 0, 0, 0.1676], ["F", "4c", 0, 0.5, 0]], "relaxed_in": "r²SCAN+rVV10", "starting_structure": "a calculated one, made by putting other elements into a structure from the Materials Project or the Crystallography Open Database and relaxing it with the learned potential PET-OMat"}, "ground_state": {"method": "r²SCAN+rVV10", "program": "dft", "energy_above_hull_meV_per_atom": 4, "magnetic_order": "none"}, "notes_on_the_results": {"notes": ["Every transition is moved up by 0.65 eV, which makes the least direct gap 3.78 eV, as in HSE06. The band gap in HSE06 is 3.74 eV, and without phonons nothing is absorbed between the two.", "The transition across r²SCAN+rVV10's least direct gap, at Γ, is allowed: its Kane energy 2|p|²/m is 1.32 eV, as a mean over polarisations (2.0 across c and 0.00 along c). That is summed over the 2 transitions within about 0.03 eV of the lowest.", "Some polarisation reaches 1 per μm at 3.81 eV, and at 4.28 eV all of them do, a spread of 0.47 eV. By axis, it is first reached at 3.81 eV across c and 4.28 eV along c.", "Up to 11 eV, the mean ε₂, smoothed by 0.1 eV, has peaks of 2.2 at 6.0 eV and 6.8 at 8.0 eV.", "Spin–orbit coupling, which is left out, narrows the least direct gap by 0.34 eV, and may move the onsets by as much.", "The remaining notes are on the crystal's structure and ground state.", "The crystal's strongest bonds, judged by their lengths, formed layers before its relaxation, and now form a three-dimensional network."]}, "run_times": {"this_property": ["HSE06 single point with band energies (7 atoms, 32 k-points, bands at 1 k-point): 4 s on 16 vCPUs (AMD EPYC).", "r²SCAN+rVV10 single point with independent-particle optics (7 atoms, 100 k-points, 50-point k-mesh for the optics, 77 bands, k·p interpolation between the k-points): 66 s on 4 vCPUs (Intel Xeon).", "r²SCAN+rVV10 single point with independent-particle optics (7 atoms, 100 k-points, 1 k-point for the optics, 15 empty bands): 25 s on 4 vCPUs (Intel Xeon).", "Together these used 7.1 vCPU-minutes."]}}